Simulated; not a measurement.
{"fragment": "Cp", "formula": "C5H5", "abbreviations": {"Cp": "cyclopentadienyl, C5H5"}, "face": "CoAl(110)", "about": "Part of a network of reactions for the thermal atomic layer deposition of CoAl on itself. The slab was cut from the crystal at rev-vdW-DF2's lattice (a = 2.839 Å), and is 6.2 Å thick, with its lowest 50% of atoms held and Al and Co outermost. It's the face that NiAl and RhAl have lowest in rev-vdW-DF2, and its surface energy is 5% above that of CoAl's own lowest, (210), at the middle of the film's range of chemical potentials. In rev-vdW-DF2's tests of this slab with Cl, CO and an adatom, a finer k-mesh than the energies' moved an energy of adsorption by up to 0.02 eV (0.8%), a wider cell (where the site was the same) by 0.006 eV (0.3%), and more held layers by 0.04 eV (1.9%), where the percentages are of those energies' mean size. The clean slab has no moment in rev-vdW-DF2, but r²SCAN+rVV10 has a magnetic state that is 41 meV an atom lower, which isn't used.", "method": "Plane-wave PAW DFT. rev-vdW-DF2 made the structures and vibrations, from starts that learned potentials proposed, and r²SCAN+rVV10, optB88-vdW and RPBE are single points on those structures. optB88-vdW is close kin to rev-vdW-DF2, so their agreement shows little, and RPBE has no dispersion, so it binds large fragments too weakly. A star marks what is adsorbed. Each fragment is alone in its cell on a clean face, where a film that grows is crowded and rough. Energies are electronic, with no zero-point energy unless they say so. The slab is Al32Co32, with its lowest 32 atoms held, in a cell of 0.91 nm² by 22.5 Å, with a dipole correction. Its k-mesh is 2×2 shifted for structures and 3×3 shifted for energies, which are extrapolated from a Gaussian smearing of 0.2 eV. Each energy had a search for lower electronic states. rev-vdW-DF2's also tested for a magnet, and the other methods have spin only where it found one. Free molecules and solids were relaxed in rev-vdW-DF2 too, in cells and meshes of their own, and each method has one cutoff for them and the slab. Atoms count as bonded within 1.22 times the sum of their covalent radii plus 0.1 Å, and hollows of different stacking aren't told apart. Wavenumbers are with the slab held still, so by the reduced mass the stretch of a bond to one of its atoms is too low, by up to about half where that atom is much the lighter.", "search": "The learned potential PET-MAD relaxed 112 starts, which were made by docking it at random sites. It then tried 96 changes to the lowest. Another learned potential relaxed 144 more starts. DFT relaxed 4 of the proposed structures.", "known_errors": ["Against 9 binding energies of H, O and small molecules on Ru, Rh and Ir, derived from measurements, the mean absolute error was 0.33 eV (29% of the mean size) in rev-vdW-DF2, 0.49 (43%) in r²SCAN+rVV10, 0.33 (29%) in optB88-vdW and 0.29 (25%) in RPBE. In rev-vdW-DF2, all of them were too strong. RPBE's error is mostly that of NH₃ and two alkanes, which it binds too weakly or not at all. In rev-vdW-DF2, 7 differences between them of over 0.2 eV (0.61 on average) were 25% off, and 100% had the right sign. So rev-vdW-DF2 missed our pass mark (0.2 eV and 25%, with differences under 50% off and 85% right in sign). Trends between faces are barely tested. No measured case had a halogen, a precursor or a large ligand, or was on Mo or a compound.", "A random 75 early fragments were searched again, about three times as hard and from another seed. In rev-vdW-DF2 that found a state over 0.1 eV lower (3% of a mean formation energy) in 6 of them, by at most 0.8 eV. The larger ones among them had had about 50 to 65 starts on PET-MAD, where later ones have 112."], "first_starts_that_became_something_else_on_PET-MAD": {"cyclo[CCHCHCHCH]* + H*": 2}, "formation_energy_eV": {"reaction": "5 CH4(g) → (Cp)* + 7.5 H2(g)", "rev-vdW-DF2": 4.64, "r²SCAN+rVV10": 5.14, "optB88-vdW": 4.77, "RPBE": 6.41, "range": "1.77 eV, 34% of their mean size (0.50 eV without RPBE)", "signs": "agree"}, "in_rev-vdW-DF2": {"bonded": "C to 1 Al; C to 1 Co (×2); C to 1 Al and 1 Co (×2)", "bonds_to_the_slab_Å": {"C1–Al(s)": [2.11], "C3–Co(s)": [2.12], "C5–Co(s)": [2.1], "C5–Al(s)": [2.51], "C7–Co(s)": [2.1], "C7–Al(s)": [2.5], "C9–Co(s)": [2.12]}, "own_bonds_Å": {"C1–C3": 1.48, "C3–C5": 1.44, "C5–C7": 1.5, "C1–C9": 1.48, "C7–C9": 1.44}, "bader_charge_e": -1.02, "bader_charges_e": {"C1": -0.43, "C3": -0.16, "C5": -0.24, "C7": -0.24, "C9": -0.16}, "work_function_eV": {"clean": 5.0, "with_it": 4.26}, "d_band_centre_of_the_bonded_atoms_when_clean_eV": -0.72, "largest_move_of_a_slab_atom_Å": 0.16, "poses_and_their_eV_above_it_on_the_structures_mesh": [["C to 1 Al; C to 1 Co (×2); C to 1 Al and 1 Co (×2)", 0.0], ["C to 1 Co (×2); C to 1 Al and 1 Co (×2); C to 1 Al", 0.0], ["C to 1 Co (×2); C to 1 Al and 2 Co", 0.02], ["C to 1 Al and 1 Co (×4); C to 1 Co", 0.48]], "structure_Å": "C1 0.00 0.00 2.03; H2 -0.70 0.50 2.71; C3 0.03 -1.47 1.92; H4 -0.74 -2.09 2.39; C5 1.41 -1.92 1.84; H6 1.74 -2.83 2.34; C7 2.27 -0.69 1.84; H8 3.25 -0.71 2.33; C9 1.40 0.45 1.92; H10 1.73 1.39 2.39; Al(s) -0.40 0.29 -0.02; Co(s) 0.51 -2.10 -0.05; Al(s) 3.00 -2.12 -0.08; Co(s) 2.15 0.21 -0.05"}, "run_times": ["a search for a fragment's poses with the learned potential PET-MAD (74 atoms): 495 s on 16 vCPUs (AMD EPYC).", "relaxations with a learned potential, and not DFT (74 atoms): 17 s on one shared H100.", "rev-vdW-DF2 relaxation of a slab, 5 runs (64 to 74 atoms): 17 to 503 s each on 16 vCPUs (AMD EPYC, Intel Xeon).", "rev-vdW-DF2 single point on a slab, with a search for lower electronic states, 4 runs (64 to 74 atoms): 11 to 365 s each on 16 vCPUs (AMD EPYC).", "r²SCAN+rVV10 single point on a slab, with a search for lower electronic states, 2 runs (64 to 74 atoms): 62 to 111 s each on 16 vCPUs (AMD EPYC).", "optB88-vdW single point on a slab, with a search for lower electronic states, 2 runs (64 to 74 atoms): 23 to 47 s each on 16 vCPUs (AMD EPYC).", "RPBE single point on a slab, with a search for lower electronic states, 2 runs (64 to 74 atoms): 15 to 35 s each on 16 vCPUs (AMD EPYC).", "rev-vdW-DF2 force constants of an adsorbate by finite differences in the DFT code, 2 runs (74 atoms): 337 to 410 s each on 16 vCPUs (AMD EPYC)."]}